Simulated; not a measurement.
{"formula": "Pd2Pt12B5", "space_group": "C2/m", "property": "Bader charges", "method": {"name": "r²SCAN, with Bader's analysis of the density", "program": "our DFT code", "known_error": "In our tests on over 100 crystals, our DFT code's and VASP's mean charges of an element differed by 0.01 e in the median, and by about 0.3 e at most, in perchlorates, where our DFT code's match a calculation with all the electrons."}, "notes": ["Sites are numbered by element in the order of the structure's list, and are given only where an element's atoms differ by 0.05 e or more.", "A Bader charge is not an oxidation state: in a salt it's usually smaller, and in an alloy it also counts how the atoms share the space.", "Our own script averages the atoms' charges, and gives any maximum of the density on a bond between two like atoms of a non-metal or metalloid to those atoms.", "Electrons between the atoms, as in an electride, count as an atom's unless the density has a maximum there.", "The values leave out spin–orbit coupling."], "structure": {"cell": {"a": 11.275, "b": 5.508, "c": 8.45, "beta": 96.21}, "sites": [["Pd", "4g", 0, 0.2525, 0], ["Pt", "4i", 0.0635, 0, 0.7357], ["Pt", "4i", 0.4341, 0, 0.2789], ["Pt", "8j", 0.1334, 0.2532, 0.4357], ["Pt", "8j", 0.2271, 0.2489, 0.152], ["B", "2c", 0, 0, 0.5], ["B", "4i", 0.2724, 0, 0.3854], ["B", "4i", 0.3463, 0, 0.0307]], "relaxed_in": "r²SCAN", "starting_structure": "a calculated one from the Alexandria database"}, "values": {"mean_charges_e": {"Pd": 0.05, "Pt": -0.2, "B": 0.46}, "charges_of_unlike_sites_e": {"Pt1": -0.22, "Pt2": -0.24, "Pt3": -0.21, "Pt4": -0.16, "B1": 0.6, "B2": 0.45, "B3": 0.41}, "mean_basin_volumes_Å3": {"Pd": 15.2, "Pt": 16.8, "B": 5.7}}, "ground_state": {"method": "r²SCAN", "program": "our DFT code", "energy_above_hull_meV_per_atom": 55, "magnetic_order": "none"}, "run_times": {"this_property": ["Our DFT code, r²SCAN single point with Bader charges (19 atoms, 360 k-points): 60 s on 16 vCPUs (Intel Xeon)."]}}